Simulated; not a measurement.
{"material": "amorphous SiO₂/largely crystalline HfO₂ with an oxide layer of 50% Hg and 50% Sn", "family": "dipole layers between amorphous silica and largely crystalline hafnia", "design": {"dopant": "Hg", "codopant": "Sn", "share": 50}, "added_cations_1e14_per_cm2": {"Hg": 3.63, "Sn": 3.63}, "method": "Learned potentials made this structure. NEP89 quenched the two films, and PET-MAD relaxed them, and then, with every mass set to 25 u, melted the middle of the stack at 5000 K, held it at 3200 K for 4.5 ps, cooled it to 1400 K in 9 ps and then to 100 K, and relaxed it. r²SCAN at 500 eV (PAW, Γ point, dipole correction) then relaxed it for up to 12 steps, towards 0.12 eV/Å. Atoms tagged 0 stayed where the potentials put them, and those tagged 2 moved as one body. The undoped stacks' and crystalline oxides' values were calculated beforehand in the DFT code, with the same PAW files. A threshold shift is the vacuum step of a blank, which is the same stack with a layer of HfO₂, less this stack's.", "check_against_measurements": "This method missed its check: for six elements, differences between mean shifts were 0.32 V off, where 0.25 was allowed and predicting no change gives 0.44. That supports a large change's direction, and not its size. The other quantities are unchecked. No measured shift was compared for Hg. No measured shift was compared for Sn.", "limits": "There is no silicon channel, gate metal or fixed charge, and the layer was put at the interface by hand. The potentials have no explicit long-range electrostatics. PET-MAD's energies favour large dipoles more than r²SCAN's do, so it probably exaggerates differences between layers. The slab's free faces can set its gap. The melt's height is fixed by an assumed volume for each oxide, which the added thickness mostly repeats.", "note": "This is one small glass. Its step scatters from glass to glass by 0.6 to 1.2 V, depending on the layer, so only the mean of many is a prediction. A state's shares are as the DFT code divides it among the atoms, and another division would give other shares.", "zero_of_the_shifts": "The blank only adds HfO₂ to HfO₂, which should shift nothing, yet its vacuum step lies 0.26 ± 0.05 V from that of the stack with no layer, for an unknown cause. So the zero of these shifts is unsure by about that much, and those from the blank were mostly more negative than the measured ones.", "threshold_shift_of_all_cells_V": {"mean": -0.387, "standard_error": 0.074, "cells": 104, "mean_from_the_stack_with_no_layer": -0.126}, "r2SCAN": {"vacuum_step_hafnia_less_silica_eV": -1.259, "slab_gap_eV": 2.716, "highest_filled_state_shares": {"O": 0.96, "Si": 0.0, "Hf": 0.04, "Hg": 0.0, "Sn": 0.0}, "lowest_empty_state_shares": {"O": 0.49, "Si": 0.02, "Hf": 0.04, "Hg": 0.4, "Sn": 0.05}, "threshold_shift_V": -0.234, "largest_force_left_eV_per_angstrom": 0.091, "dopants": {"Hg": {"effective_coordination_number": 2.29, "oxygen_bond_angstrom": 2.036, "share_of_its_oxygens_on_Si": 0.56, "share_of_its_oxygens_on_Hf": 0.56}, "Sn": {"effective_coordination_number": 6.14, "oxygen_bond_angstrom": 2.115, "share_of_its_oxygens_on_Si": 0.04, "share_of_its_oxygens_on_Hf": 1.0}}, "Si_O_Si_bridges": 44, "oxygens_on_one_Si": 8, "O_O_bonds": 0}, "HSE06_on_that_structure": {"vacuum_step_hafnia_less_silica_eV": -1.308, "slab_gap_eV": 3.825}, "structure_from_the_learned_potentials": {"cell_angstrom": [10.5, 10.5, 29.0], "elements": "O Si Si O O Si Si O O Si O O Si O O O O O Si O O O O O O O O O Si O O Si O O O Si Si O O O Si O O O Si O O Si O O Si Si Si O Si O O O O Si O O Si Si Si O Si Si O O O O Hf Hf O Hf Hf O O O Hf Hf O O O O O O O O O O Hf O O O Hf Hf Hf O O O O O O Hf O Hf O O O O O O O O O Hf Hf Hf O O O Hf O O O Hf O O Hf Hf Hf O O Hf O O Hf O O Hf O Hf O O Hg Hg O Sn Sn O Hg Sn O O O O Sn Hg O O O O", "tags": "10001011111010010011000010101010111011110000100001011100011010100010011012111211221212221212222112122111222112121122222121111112121121222211112211111111111111111111", "positions_angstrom": [[10.244, 0.076, 9.84], [2.773, 7.508, 5.954], [5.548, 6.995, 6.758], [3.584, 1.217, 7.699], [2.706, 1.346, 10.165], [3.217, 6.475, 8.464], [10.34, 5.044, 10.474], [3.507, 5.265, 12.45], [4.597, 10.113, 9.637], [4.805, 9.601, 11.178], [8.228, 2.544, 9.061], [2.497, 7.604, 7.553], [2.534, 0.944, 11.726], [8.548, 8.969, 5.796], [0.393, 4.509, 6.532], [10.203, 8.929, 11.984], [6.854, 7.806, 7.27], [10.115, 5.268, 8.895], [4.016, 1.079, 9.231], [5.016, 8.031, 11.259], [9.142, 8.653, 8.366], [6.147, 5.694, 5.996], [2.276, 0.732, 5.566], [8.913, 0.657, 7.333], [1.361, 4.594, 10.852], [10.33, 0.14, 5.188], [0.96, 0.731, 12.076], [8.212, 4.478, 7.24], [10.178, 10.452, 11.469], [4.796, 1.503, 5.416], [9.231, 3.985, 11.007], [2.027, 4.667, 6.486], [2.937, 6.567, 10.038], [8.743, 0.427, 12.035], [5.172, 2.144, 9.632], [0.05, 9.358, 8.786], [5.31, 3.752, 9.434], [8.178, 7.127, 18.177], [6.077, 10.39, 11.861], [1.68, 7.252, 12.147], [6.69, 4.342, 6.697], [7.545, 0.778, 5.072], [4.416, 7.71, 5.802], [2.776, 3.269, 6.076], [7.34, 0.676, 11.251], [5.593, 3.934, 7.839], [2.401, 5.958, 5.518], [9.656, 5.201, 7.348], [9.346, 6.672, 6.737], [7.218, 2.274, 11.479], [8.824, 0.057, 5.801], [2.886, 5.206, 10.958], [0.473, 7.733, 11.23], [0.842, 8.284, 9.728], [1.202, 10.078, 5.894], [2.55, 5.073, 7.974], [4.798, 6.534, 8.118], [9.976, 6.464, 11.141], [3.984, 4.317, 10.12], [6.364, 1.635, 5.829], [6.646, 4.368, 10.162], [6.475, 1.238, 7.412], [7.872, 3.333, 10.445], [3.366, 1.736, 6.183], [7.773, 1.135, 8.395], [0.888, 9.844, 7.484], [6.29, 4.364, 14.898], [8.456, 7.984, 7.062], [6.737, 3.186, 5.584], [3.394, 10.036, 11.929], [7.455, 0.211, 9.687], [1.851, 8.677, 5.3], [4.681, 3.251, 19.842], [4.662, 2.269, 23.502], [9.893, 2.22, 19.723], [8.078, 3.288, 19.885], [1.163, 8.571, 19.747], [2.911, 1.12, 23.926], [4.734, 1.759, 18.354], [2.934, 2.086, 20.126], [2.909, 10.186, 22.398], [6.414, 10.185, 22.397], [6.403, 7.385, 19.937], [4.661, 3.522, 21.92], [9.876, 2.098, 16.725], [6.414, 8.812, 23.867], [9.912, 8.811, 23.878], [8.172, 8.774, 21.915], [7.552, 3.223, 14.781], [2.909, 6.373, 23.927], [8.196, 4.672, 18.397], [4.662, 0.797, 22.111], [9.909, 4.931, 22.403], [8.161, 6.05, 22.107], [6.412, 1.12, 23.925], [2.929, 7.357, 19.902], [4.505, 9.79, 16.064], [4.661, 7.519, 23.499], [1.055, 3.535, 16.627], [1.153, 8.773, 21.915], [8.164, 3.524, 21.918], [9.99, 9.934, 20.258], [6.419, 4.649, 20.225], [1.129, 10.052, 18.237], [1.16, 0.8, 22.11], [2.908, 4.932, 22.405], [4.66, 6.047, 22.112], [1.277, 3.303, 19.896], [3.131, 0.724, 16.296], [6.413, 3.561, 23.873], [1.53, 2.179, 18.084], [8.164, 0.8, 22.106], [9.924, 4.705, 20.276], [6.682, 4.921, 16.393], [1.16, 3.522, 21.923], [2.907, 8.812, 23.866], [6.411, 6.372, 23.925], [8.164, 2.267, 23.5], [6.411, 4.933, 22.402], [8.405, 3.578, 16.654], [4.662, 8.772, 21.915], [6.466, 2.086, 20.2], [9.91, 7.432, 20.027], [8.181, 8.538, 19.744], [6.383, 10.375, 16.663], [3.998, 8.172, 15.117], [9.962, 4.81, 16.513], [8.163, 7.519, 23.498], [4.917, 3.505, 14.864], [9.907, 3.559, 23.876], [3.615, 2.01, 14.646], [2.943, 0.72, 18.559], [1.158, 7.52, 23.499], [2.914, 4.63, 20.273], [9.908, 6.368, 23.927], [9.912, 10.181, 22.4], [9.911, 1.116, 23.928], [1.159, 6.048, 22.111], [4.639, 8.444, 19.744], [8.311, 10.15, 18.389], [6.336, 9.871, 20.122], [9.941, 5.986, 18.598], [2.911, 3.562, 23.878], [1.16, 2.266, 23.505], [1.131, 7.153, 18.174], [4.937, 0.464, 14.462], [2.79, 8.052, 13.565], [6.997, 1.191, 15.098], [2.888, 9.902, 20.224], [2.958, 5.951, 18.33], [6.471, 0.712, 18.577], [1.869, 2.917, 14.982], [2.929, 5.275, 14.42], [6.365, 5.914, 18.41], [4.716, 7.114, 18.012], [4.331, 9.681, 18.134], [1.191, 4.665, 18.426], [4.632, 4.618, 18.354], [10.011, 0.735, 18.398], [5.777, 6.721, 12.513], [7.629, 2.274, 17.984], [2.5, 5.148, 16.409], [3.163, 1.998, 12.735], [6.558, 5.432, 13.764]]}, "structure_after_r2SCAN": {"cell_angstrom": [10.5, 10.5, 29.0], "elements": "O Si Si O O Si Si O O Si O O Si O O O O O Si O O O O O O O O O Si O O Si O O O Si Si O O O Si O O O Si O O Si O O Si Si Si O Si O O O O Si O O Si Si Si O Si Si O O O O Hf Hf O Hf Hf O O O Hf Hf O O O O O O O O O O Hf O O O Hf Hf Hf O O O O O O Hf O Hf O O O O O O O O O Hf Hf Hf O O O Hf O O O Hf O O Hf Hf Hf O O Hf O O Hf O O Hf O Hf O O Hg Hg O Sn Sn O Hg Sn O O O O Sn Hg O O O O", "tags": "10001011111010010011000010101010111011110000100001011100011010100010011012111211221212221212222112122111222112121122222121111112121121222211112211111111111111111111", "positions_angstrom": [[10.266, 0.081, 9.838], [2.773, 7.508, 5.954], [5.548, 6.995, 6.758], [3.584, 1.217, 7.699], [2.733, 1.339, 10.174], [3.217, 6.475, 8.464], [10.365, 5.034, 10.471], [3.578, 5.297, 12.422], [4.622, 10.112, 9.586], [4.846, 9.579, 11.113], [8.229, 2.543, 9.059], [2.497, 7.604, 7.553], [2.583, 0.896, 11.726], [8.548, 8.969, 5.796], [0.393, 4.509, 6.532], [10.186, 8.92, 11.966], [6.854, 7.806, 7.27], [10.115, 5.268, 8.895], [4.031, 1.083, 9.224], [5.106, 8.012, 11.138], [9.142, 8.653, 8.366], [6.147, 5.694, 5.996], [2.276, 0.732, 5.566], [8.913, 0.657, 7.333], [1.388, 4.593, 10.86], [10.33, 0.14, 5.188], [1.009, 0.685, 12.084], [8.212, 4.478, 7.24], [10.204, 10.449, 11.467], [4.796, 1.503, 5.416], [9.252, 3.975, 11.001], [2.027, 4.667, 6.486], [2.939, 6.567, 10.038], [8.77, 0.438, 12.028], [5.19, 2.142, 9.631], [0.05, 9.358, 8.786], [5.323, 3.749, 9.433], [8.461, 7.296, 18.146], [6.098, 10.37, 11.825], [1.711, 7.314, 12.175], [6.69, 4.342, 6.697], [7.545, 0.778, 5.072], [4.416, 7.71, 5.802], [2.776, 3.269, 6.076], [7.364, 0.669, 11.245], [5.593, 3.934, 7.839], [2.401, 5.958, 5.518], [9.656, 5.201, 7.348], [9.346, 6.672, 6.737], [7.232, 2.268, 11.478], [8.824, 0.057, 5.801], [2.914, 5.205, 10.955], [0.498, 7.737, 11.237], [0.846, 8.283, 9.727], [1.202, 10.078, 5.894], [2.55, 5.073, 7.974], [4.798, 6.534, 8.118], [10.024, 6.45, 11.157], [3.992, 4.311, 10.102], [6.364, 1.635, 5.829], [6.658, 4.362, 10.166], [6.475, 1.238, 7.412], [7.888, 3.33, 10.445], [3.366, 1.736, 6.183], [7.773, 1.135, 8.395], [0.888, 9.844, 7.484], [6.515, 4.444, 14.848], [8.456, 7.984, 7.062], [6.737, 3.186, 5.584], [3.434, 9.977, 11.879], [7.479, 0.204, 9.682], [1.851, 8.677, 5.3], [4.992, 3.398, 19.805], [4.972, 2.459, 23.458], [10.186, 2.398, 19.678], [8.38, 3.465, 19.841], [1.481, 8.738, 19.711], [3.221, 1.31, 23.882], [5.036, 1.899, 18.321], [3.241, 2.269, 20.088], [3.219, 10.376, 22.355], [6.725, 10.375, 22.353], [6.709, 7.563, 19.913], [4.972, 3.712, 21.877], [10.165, 2.25, 16.718], [6.724, 9.002, 23.823], [10.222, 9.001, 23.835], [8.483, 8.964, 21.872], [7.8, 3.328, 14.728], [3.22, 6.563, 23.884], [8.516, 4.839, 18.322], [4.972, 0.987, 22.068], [10.22, 5.121, 22.359], [8.472, 6.24, 22.064], [6.723, 1.31, 23.882], [3.248, 7.53, 19.881], [4.737, 9.864, 16.041], [4.972, 7.709, 23.455], [1.334, 3.682, 16.607], [1.464, 8.963, 21.872], [8.474, 3.714, 21.875], [10.296, 10.124, 20.21], [6.746, 4.838, 20.178], [1.43, 10.201, 18.202], [1.471, 0.99, 22.066], [3.219, 5.122, 22.362], [4.971, 6.237, 22.069], [1.57, 3.465, 19.865], [3.386, 0.818, 16.26], [6.724, 3.751, 23.83], [1.815, 2.319, 18.065], [8.474, 0.99, 22.063], [10.214, 4.896, 20.235], [6.955, 5.05, 16.311], [1.471, 3.712, 21.879], [3.218, 9.002, 23.823], [6.722, 6.562, 23.882], [8.474, 2.457, 23.457], [6.722, 5.123, 22.359], [8.685, 3.743, 16.579], [4.973, 8.962, 21.872], [6.775, 2.259, 20.164], [10.212, 7.626, 19.957], [8.482, 8.726, 19.701], [6.636, 10.49, 16.646], [4.1, 8.29, 15.092], [10.259, 4.942, 16.404], [8.474, 7.709, 23.455], [5.157, 3.56, 14.841], [10.218, 3.749, 23.833], [3.847, 2.055, 14.613], [3.245, 0.876, 18.531], [1.468, 7.71, 23.456], [3.213, 4.819, 20.199], [10.219, 6.558, 23.884], [10.222, 10.371, 22.357], [10.222, 1.306, 23.884], [1.47, 6.238, 22.068], [4.947, 8.614, 19.721], [8.628, 10.334, 18.339], [6.642, 10.055, 20.06], [10.242, 6.161, 18.563], [3.222, 3.752, 23.834], [1.471, 2.456, 23.461], [1.464, 7.298, 18.157], [5.204, 0.527, 14.454], [2.851, 8.094, 13.582], [7.217, 1.335, 15.121], [3.191, 10.082, 20.196], [3.273, 6.092, 18.324], [6.786, 0.886, 18.518], [2.17, 3.076, 14.972], [3.178, 5.345, 14.42], [6.678, 6.079, 18.387], [5.03, 7.266, 17.979], [4.582, 9.808, 18.1], [1.446, 4.812, 18.388], [4.966, 4.773, 18.326], [10.331, 0.906, 18.359], [5.878, 6.742, 12.416], [7.892, 2.467, 17.938], [2.832, 5.259, 16.425], [3.251, 1.913, 12.75], [6.695, 5.48, 13.668]]}, "run_times": ["melt and quench of 2 cells with the learned potential PET-MAD, 64 runs (164 atoms): 2,399 to 5,592 s each on 4 vCPUs (AMD EPYC, Intel Xeon).", "r²SCAN relaxation, 123 runs (164 atoms): 128 to 1,615 s each on 16 vCPUs (AMD EPYC, Intel Xeon).", "HSE06 single point, 4 runs (164 atoms): 412 to 1,012 s each on 16 vCPUs (AMD EPYC, Intel Xeon)."]}